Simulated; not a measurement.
{"fragment": "RhO(chd)", "formula": "RhC6H8O", "abbreviations": {"chd": "1,3-cyclohexadiene, C6H8"}, "face": "Rh(111)", "about": "Part of a network of reactions for the thermal atomic layer deposition of Rh on itself. The slab was cut from the crystal at rev-vdW-DF2's lattice (a = 3.811 Å), and is 6.6 Å thick, with its lowest 50% of atoms held. In rev-vdW-DF2's tests of this slab with Cl, CO and an adatom, a finer k-mesh than the energies' moved an energy of adsorption by up to 0.01 eV (0.6%), a wider cell (where the site was the same) by 0.04 eV (2.1%), and more held layers by 0.06 eV (3.0%), where the percentages are of those energies' mean size. The clean slab has no moment in rev-vdW-DF2, but r²SCAN+rVV10 has a magnetic state that is 3 meV an atom lower, which isn't used.", "method": "Plane-wave PAW DFT. rev-vdW-DF2 made the structures and vibrations, from starts that learned potentials proposed, and r²SCAN+rVV10, optB88-vdW and RPBE are single points on those structures. optB88-vdW is close kin to rev-vdW-DF2, so their agreement shows little, and RPBE has no dispersion, so it binds large fragments too weakly. A star marks what is adsorbed. Each fragment is alone in its cell on a clean face, where a film that grows is crowded and rough. Energies are electronic, with no zero-point energy unless they say so. The slab is Rh64, with its lowest 32 atoms held, in a cell of 1.01 nm² by 25 Å, with a dipole correction. Its k-mesh is 2×2 shifted for structures and 3×3 shifted for energies, which are extrapolated from a Gaussian smearing of 0.2 eV. Each energy had a search for lower electronic states. rev-vdW-DF2's also tested for a magnet, and the other methods have spin only where it found one. Free molecules and solids were relaxed in rev-vdW-DF2 too, in cells and meshes of their own, and each method has one cutoff for them and the slab. Atoms count as bonded within 1.22 times the sum of their covalent radii plus 0.1 Å, and hollows of different stacking aren't told apart. Wavenumbers are with the slab held still, so by the reduced mass the stretch of a bond to one of its atoms is too low, by up to about half where that atom is much the lighter.", "search": "The learned potential PET-MAD relaxed 112 starts, which were made by docking it at random sites. It then tried 96 changes to the lowest. Another learned potential relaxed 144 more starts. DFT relaxed 5 of the proposed structures.", "known_errors": ["Against 9 binding energies of H, O and small molecules on Ru, Rh and Ir, derived from measurements, the mean absolute error was 0.33 eV (29% of the mean size) in rev-vdW-DF2, 0.49 (43%) in r²SCAN+rVV10, 0.33 (29%) in optB88-vdW and 0.29 (25%) in RPBE. In rev-vdW-DF2, all of them were too strong. RPBE's error is mostly that of NH₃ and two alkanes, which it binds too weakly or not at all. In rev-vdW-DF2, 7 differences between them of over 0.2 eV (0.61 on average) were 25% off, and 100% had the right sign. So rev-vdW-DF2 missed our pass mark (0.2 eV and 25%, with differences under 50% off and 85% right in sign). Trends between faces are barely tested. No measured case had a halogen, a precursor or a large ligand, or was on Mo or a compound.", "In all 26 whole reactions that were checked against tabulated enthalpies (of metal halides, carbonyls and RuO₄), all four methods put the way from the gaseous precursor to the film too far uphill, by a mean 1.6 to 1.9 eV a molecule (47% to 57% of the mean size). Their spread doesn't show this error, and how it's shared among the steps is unknown.", "A random 75 early fragments were searched again, about three times as hard and from another seed. In rev-vdW-DF2 that found a state over 0.1 eV lower (3% of a mean formation energy) in 6 of them, by at most 0.8 eV. The larger ones among them had had about 50 to 65 starts on PET-MAD, where later ones have 112."], "first_starts_that_became_something_else_on_PET-MAD": {"Rh(chd)* + O*": 8, "Rh(cyclo[CH2CH2CHCHCHOCH])*": 1, "Rh(CCHCH2CH2CHC)* + 2 H* + O*": 1, "Rh(cyclo[CH(O)CH2CH2CHCHCH])*": 1}, "formation_energy_eV": {"reaction": "Rh(solid) + 6 CH4(g) + H2O(g) → RhO(chd)* + 9 H2(g)", "rev-vdW-DF2": 5.93, "r²SCAN+rVV10": 6.45, "optB88-vdW": 5.8, "RPBE": 8.09, "range": "2.29 eV, 35% of their mean size (0.65 eV without RPBE)", "signs": "agree"}, "in_rev-vdW-DF2": {"bonded": "Rh to 3 Rh; O to 2 Rh", "bonds_to_the_slab_Å": {"Rh1–Rh(s)": [2.59, 2.7, 2.78], "O16–Rh(s)": [2.01, 2.04]}, "own_bonds_Å": {"Rh1–C2": 2.12, "Rh1–C4": 2.12, "C2–C4": 1.44, "Rh1–C6": 2.27, "C4–C6": 1.42, "C6–C8": 1.51, "C8–C11": 1.54, "Rh1–C14": 2.17, "C2–C14": 1.42, "C11–C14": 1.51, "Rh1–O16": 2.02}, "bader_charge_e": -0.33, "bader_charges_e": {"Rh1": 0.44, "C2": -0.09, "C4": -0.08, "C6": -0.09, "C8": 0.04, "C11": 0.05, "C14": -0.06, "O16": -0.8}, "work_function_eV": {"clean": 5.43, "with_it": 4.24}, "d_band_centre_of_the_bonded_atoms_when_clean_eV": -1.77, "largest_move_of_a_slab_atom_Å": 0.1, "wavenumbers_cm-1": "53 55 72 99 104 126 161 226 281 300 338 398 434 446 513 541 570 746 796 804 835 869 888 913 965 982 989 1053 1109 1123 1150 1204 1259 1296 1325 1387 1388 1396 1421 1451 2760 2860 2901 2917 3037 3049 3076 3094", "poses_and_their_eV_above_it_on_the_structures_mesh": [["Rh to 3 Rh; O to 3 Rh", 0.0], ["Rh to 3 Rh; O to 2 Rh", 0.0], ["Rh to 3 Rh; O to 2 Rh", 0.1]], "structure_Å": "Rh1 0.00 0.00 2.19; C2 0.03 -0.27 4.29; H3 -0.82 0.12 4.85; C4 1.12 0.59 3.89; H5 1.11 1.66 4.13; C6 2.10 0.02 3.04; H7 2.85 0.69 2.62; C8 2.51 -1.42 3.21; H9 3.25 -1.48 4.03; H10 3.05 -1.77 2.31; C11 1.30 -2.34 3.48; H12 1.48 -2.98 4.37; H13 1.16 -3.04 2.63; C14 0.04 -1.56 3.69; H15 -0.89 -2.14 3.74; O16 -1.91 -0.18 1.56; Rh(s) 1.59 0.81 0.05; Rh(s) -1.14 0.85 0.02; Rh(s) 0.30 -1.56 0.00; Rh(s) -2.43 -1.52 0.10"}, "run_times": ["a search for a fragment's poses with the learned potential PET-MAD (80 atoms): 1,421 s on 16 vCPUs (Intel Xeon).", "relaxations with a learned potential, and not DFT (80 atoms): 20 s on one shared H100.", "rev-vdW-DF2 relaxation of a slab, 6 runs (64 to 80 atoms): 27 to 772 s each on 16 vCPUs (AMD EPYC, Intel Xeon).", "rev-vdW-DF2 single point on a slab, with a search for lower electronic states, 4 runs (64 to 80 atoms): 18 to 769 s each on 16 vCPUs (AMD EPYC, Intel Xeon).", "r²SCAN+rVV10 single point on a slab, with a search for lower electronic states, 2 runs (64 to 80 atoms): 101 to 260 s each on 16 vCPUs (AMD EPYC, Intel Xeon).", "optB88-vdW single point on a slab, with a search for lower electronic states, 2 runs (64 to 80 atoms): 40 to 64 s each on 16 vCPUs (AMD EPYC).", "RPBE single point on a slab, with a search for lower electronic states, 2 runs (64 to 80 atoms): 29 to 39 s each on 16 vCPUs (AMD EPYC).", "rev-vdW-DF2 force constants of an adsorbate by finite differences in the DFT code, 3 runs (80 atoms): 1,092 to 1,655 s each on 16 vCPUs (Intel Xeon)."]}